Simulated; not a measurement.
{"formula": "Sr3Rh2Zn", "space_group": "R-3c", "property": "Bader charges", "method": {"name": "r²SCAN, with Bader's analysis of the density", "program": "our DFT code", "known_error": "In our tests on over 100 crystals, our DFT code's and VASP's mean charges of an element differed by 0.01 e in the median, and by about 0.3 e at most, in perchlorates, where our DFT code's match a calculation with all the electrons."}, "notes": ["A Bader charge is not an oxidation state: in a salt it's usually smaller, and in an alloy it also counts how the atoms share the space.", "Our own script averages the atoms' charges, and gives any maximum of the density on a bond between two like atoms of a non-metal or metalloid to those atoms.", "Electrons between the atoms, as in an electride, count as an atom's unless the density has a maximum there."], "structure": {"cell": {"a": 8.779, "c": 14.918}, "sites": [["Sr", "18e", 0.3198, 0, 0.25], ["Rh", "12c", 0, 0, 0.1628], ["Zn", "6b", 0, 0, 0]], "relaxed_in": "r²SCAN", "starting_structure": "a calculated one from the Alexandria database"}, "values": {"mean_charges_e": {"Sr": 1.25, "Rh": -1.58, "Zn": -0.6}, "mean_basin_volumes_Å3": {"Sr": 22.1, "Rh": 36.3, "Zn": 27.2}}, "ground_state": {"method": "r²SCAN", "program": "our DFT code", "energy_above_hull_meV_per_atom": 42, "magnetic_order": "none"}, "run_times": {"this_property": ["Our DFT code, r²SCAN single point with Bader charges (12 atoms, 7×7×7 k-mesh): 45 s on 4 vCPUs (AMD EPYC)."]}}